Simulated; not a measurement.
{"property": "core-level binding energies and their shifts (XPS)", "surface": "bare Rh(111)", "species": "BH3 (borane), adsorbed whole. Its B is bonded to 3 Rh of the surface; 3 of its H are each bonded to 1 Rh of the surface.", "structure_from": "r²SCAN+rVV10 in our DFT code relaxed it, after a search with a learned potential. It's the lowest structure found in which the adsorbate stays whole, and its reactions, which may lead lower, weren't searched for. In that functional it lies at -2.98 eV from the clean slab and the free adsorbate.", "series": ["Core levels after adsorption of compounds of B on bare Rh(111), changing the ligands", "Core levels after adsorption of the compounds MH3 on bare Rh(111), changing the central atom M", "Core levels after adsorption of BH3 on the close-packed faces of bare metals, changing the metal"], "slab": "The slab was cut from the bulk crystal, with 4 atomic layers. The lowest 2 are held at the bulk's places. Here its cell has 64 Rh, B and 3 H in all, on 0.99 nm², which makes 1.01 of the added species per nm².", "definition": "A binding energy is the energy that takes one electron out of that atom's core shell, with the other electrons relaxed and the nuclei held, as in the main line of an X-ray photoelectron spectrum (XPS). It counts from the Fermi level. For a shift from a gas, the clean face's work function is added. A shift is this line less the other, so that a positive one is a higher binding energy. Its initial-state part is the change in the depth of the shell's Kohn–Sham level without a hole, and its final-state part is the rest, which is negative where the hole is better screened. Satellites, multiplets and vibrations are left out.", "method": "Plane-wave PAW DFT in VASP 6.6.1, in r²SCAN, RPBE and PBEsol, all on that one structure, with a cutoff of 450 eV, real-space projectors, Gaussian smearing of 0.15 eV, a Γ-centred 3×3 mesh, and the Coulomb kernel cut off across the vacuum. The PAW files are Rh, B and H. Each energy is the difference of two self-consistent total energies, with and without the hole (ΔSCF). The hole is spherical and has no spin, and the rest of the core is frozen. The runs have no spin. The electron goes to the Fermi level. Our own classical correction, for a charge and its mirror image with the calculated dipole, takes out the repulsion of the hole's periodic images. Charges are Bader's, from critic2, and count the hole's own. They're only a rough guide to a shift, since a hole makes its atom's basin swell, and the border between two atoms of one element moves easily. So a species' gain of Bader electrons overstates what the hole draws from the slab, most of all where its atom is bonded to the surface. A bond here is a distance within about 0.4 Å of the sum of two covalent radii.", "scale": "The calculation gives only differences, so each functional is made to match one measured line of each element, which no shift depends on: B 1s at 199.98 eV in BCl3 gas (as given by Beach, 1985); Rh 3d5/2 at 307.2 eV from the Fermi level in rhodium (as given by the X-Ray Data Booklet).", "known_errors": "Our lab check was on faces of metals, clean and with atoms or small molecules. r²SCAN missed 19 measured shifts of the substrate's own top atoms by 0.07 eV on average, or 20% of their mean size (RPBE by 0.06 eV and PBEsol by 0.06 eV), and by 0.1 at most, and had the right sign in 15 of the 15 of 0.2 eV or more. It missed 34 binding energies by 0.20 eV on average, or 0.05% (RPBE by 0.26 eV and PBEsol by 0.27 eV), and by 0.7 at most. In a change of those from one species or surface to another it missed by 0.29 eV, or 23% of the changes' mean size. That met our own marks. It had no case like this one, with such a species on this sort of substrate, so these values' errors may be larger. On the molecules by which we chose the PAW files, r²SCAN's shifts differed on average from those of all-electron PySCF, whose whole core relaxes, by 0.10 eV for B (3%; 5 molecules; 0.12 eV in the final-state part alone). No all-electron calculation has tested the frozen core of Rh. In tests on Al, Cu or Ru, a line moved by 0.02 eV on average and 0.07 at most with the holes twice as far apart, at the same coverage (6 holes, in PBEsol); by 0.01 eV on average and 0.02 at most with a finer k-mesh (6 holes, in PBEsol); by 0.04 eV on average and 0.14 at most with a cutoff of 600 eV and exact projectors (6 holes, in r²SCAN). At the top of a tall species the holes' distance moved one by 0.11 eV. No thicker slab of a metal was tested. No shift of a surface species from a free molecule was checked against measurements, and such a one also has the error of the face's vacuum level. The lines are for this coverage, and include the field of the species in the other cells. In three PBEsol tests outside metals, a quarter of the coverage moved a line by 0.14 to 0.37 eV, or 14 to 27% of the species' change to the vacuum level. A line also depends on its structure: bonds 0.02 Å shorter moved one molecule's Hf 4f by 0.22 eV.", "substrate": {"about": "Its own lines are of a hole in a supercell of 64 atoms of the bulk crystal, at the slab's calculated lattice. The scales' crystals have lattices of their own, so even a pure metal's line can differ a little from the one that sets its scale.", "binding_energy_eV": {"Rh 3d5/2": {"r²SCAN": 307.22, "RPBE": 307.22, "PBEsol": 307.22}}, "clean_face's_work_function_eV": {"r²SCAN": 5.14, "RPBE": 4.97, "PBEsol": 5.29}, "work_function_with_the_species_in_r²SCAN_eV": 4.97}, "lines": [{"line": "B 1s", "atom": "B1", "which_is": "B in BH3, bonded to 3 H, and to 3 Rh of the surface", "atoms_like_it_with_itself": 1, "bond_lengths_ang": {"H": [1.33, 1.33, 1.33], "surface Rh": [2.09, 2.09, 2.09]}, "height_over_the_clean_face's_outermost_heavy_atom_ang": 1.4, "binding_energy_eV": {"r²SCAN": 188.83, "RPBE": 189.19, "PBEsol": 189.08}, "shifts": [{"from": "free BH3's B bonded to 3 H", "eV": {"r²SCAN": -3.87, "RPBE": -4.06, "PBEsol": -3.82}, "initial-state_part_in_r²SCAN_eV": 1.38, "final-state_part_in_r²SCAN_eV": -5.25}], "in_r²SCAN": {"bader_charge_without_and_with_the_hole_e": [1.18, -0.33], "species'_gain_of_bader_electrons_with_the_hole": 1.15, "correction_for_the_hole's_images_already_included_eV": 0.0}}, {"line": "Rh 3d5/2", "atom": "Rh2", "which_is": "surface Rh bonded to H and 9 Rh, and to B of the species", "atoms_like_it_with_itself": 3, "bond_lengths_ang": {"H": [1.78], "Rh": "2.65 to 2.77", "species B": [2.09]}, "height_over_the_clean_face's_outermost_heavy_atom_ang": 0.1, "binding_energy_eV": {"r²SCAN": 307.18, "RPBE": 307.15, "PBEsol": 307.13}, "shifts": [{"from": "the substrate's own line", "eV": {"r²SCAN": -0.03, "RPBE": -0.07, "PBEsol": -0.08}, "initial-state_part_in_r²SCAN_eV": -0.21, "final-state_part_in_r²SCAN_eV": 0.18}], "in_r²SCAN": {"bader_charge_without_and_with_the_hole_e": [-0.03, -0.14], "correction_for_the_hole's_images_already_included_eV": 0.0}}], "agreement_of_the_functionals": {"shifts_whose_sign_they_agree_on": 1, "shifts_whose_sign_they_disagree_on": 0, "other_shifts_within_0.1_eV_of_zero_in_one_or_more": 1, "their_mean_span": "0.15 eV, or 8% of the shifts' mean size"}, "clean_face's_top_atoms'_binding_energies_in_r²SCAN_eV": ["Rh bonded to 9 Rh, 0.0 Å deep: 306.79", "Rh bonded to 12 Rh, 2.2 Å deep: 307.41"], "structure": {"about": "In Å, with z along the outward normal. The atoms with lines are numbered, and the rest of the species and the slab's nearest atoms follow.", "cell_ang": [[10.714, 0.0, 0.0], [-5.357, 9.279, 0.0], [0.0, 0.0, 19.0]], "atoms": ["B1 0.00 0.00 0.00", "Rh2 1.39 -0.80 -1.34", "H 1.09 -0.63 0.41", "H -0.01 1.26 0.41", "H -1.10 -0.63 0.41", "Rh -1.39 -0.80 -1.34", "Rh 0.00 1.60 -1.34", "Rh 2.69 -3.11 -1.43", "Rh 4.03 -0.77 -1.43", "Rh 1.34 -2.31 -3.57", "Rh 2.67 0.00 -3.57", "Rh 0.00 -3.13 -1.44", "Rh 2.71 1.56 -1.44", "Rh 0.00 0.00 -3.59", "Rh 2.64 -7.71 -1.44", "Rh 4.01 -5.40 -1.43", "Rh 1.34 3.88 -1.43", "Rh -2.69 -3.10 -1.43", "Rh 6.68 -0.77 -1.43"]}, "run_times": ["the ground state of a slab in VASP, in PBEsol and then RPBE and then r²SCAN (68 atoms): 2,040 s on 16 vCPUs (AMD EPYC).", "a core hole of a slab in VASP, in PBEsol and then RPBE and then r²SCAN, 2 runs (68 atoms): 1,940 to 2,472 s each on 16 vCPUs (AMD EPYC)."]}